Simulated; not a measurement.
{"formula": "Sr2CaTi3O9", "space_group": "P4/mmm", "property": "orbital make-up of the electronic states", "method": {"name": "r²SCAN, with Löwdin's projections of the states", "program": "our DFT code", "known_error": "In our tests on 61 crystals, our DFT code and VASP agreed within 0.05 eV on a centre and 1 point on a share nine times in ten, but another choice of orbitals often changes a share by 10 to 60% of itself, and typically moves a centre by 0.1 eV, or by 0.3 for an early metal's d and 0.7 for a metal's p."}, "notes": ["Our DFT code projects the states on free atoms' orbitals, made orthogonal by Löwdin's method, and our own script averages over energy, so counts and shares are approximate.", "A shell's centre is the mean energy of the middle 80% of its filled states, over all its element's atoms, and its marks are the means around their 10% and 90% points. Its count includes its share of the bonds, so a formally empty shell has one too.", "What a shell has below the lowest energy that is counted, as in the 2s bands of N, O and F, is left out, so its count can be short.", "Energies are from the valence-band top, and states are counted down to −12 eV. A shell may have gaps between its marks, so its centre is a mean and needn't be a level. Weight in a distant band can pull a mark far out, and the centre too.", "The shares of the highest filled and the lowest empty state are means over any states that are degenerate with them. Those within 0.3 eV can differ, since a flatter band nearby can outweigh that state.", "The rest of the states lies in shells that aren't named, such as most elements' outer s, or in no orbital, as between the atoms. Most metals' empty p shells aren't projected on, so their neighbours' counts and shares take in part of that weight.", "The empty d shells of Sr and Ca are projected on for the shares, and not for the counts.", "The d shells of Sr and Ca are wide enough to take in part of the neighbours' states, so their weight in the filled states can be too high.", "The remaining notes are on the crystal's structure and ground state.", "The gap in r²SCAN is typically 20 to 30% too narrow, by our tests."], "structure": {"cell": {"a": 3.889, "c": 11.664}, "sites": [["Sr", "2g", 0, 0, 0.3318], ["Ca", "1a", 0, 0, 0], ["Ti", "1d", 0.5, 0.5, 0.5], ["Ti", "2h", 0.5, 0.5, 0.1638], ["O", "1c", 0.5, 0.5, 0], ["O", "2e", 0, 0.5, 0.5], ["O", "2h", 0.5, 0.5, 0.3321], ["O", "4i", 0, 0.5, 0.1622]], "relaxed_in": "r²SCAN", "starting_structure": "a calculated one from the Materials Project"}, "values": {"filled_shells": {"Ti 3d": {"electrons_per_atom": 2.0, "centre_eV": -3.49, "lower_mark_eV": -4.4, "upper_mark_eV": -1.8}, "O 2p": {"electrons_per_atom": 5.1, "centre_eV": -2.37, "lower_mark_eV": -4.2, "upper_mark_eV": -0.7}}, "shares_within_0.3_eV_of_the_valence_band_top_percent": {"O 2p": 98, "Sr 4d": 1, "Ca 3d": 1, "the rest": 1}, "shares_within_0.3_eV_of_the_conduction_band_bottom_percent": {"Ti 3d": 94, "O 2p": 3, "Sr 4d": 2, "Ca 3d": 1}, "shares_of_the_highest_filled_state_percent": {"O 2p": 99, "the rest": 1}, "shares_of_the_lowest_empty_state_percent": {"Ti 3d": 95, "Sr 4d": 3, "Ca 3d": 1}}, "ground_state": {"method": "r²SCAN", "program": "our DFT code", "energy_above_hull_meV_per_atom": 23, "magnetic_order": "none"}, "notes_on_the_results": {"notes": ["The remaining notes are on the crystal's structure and ground state.", "Another structure of this formula, one from the Materials Project in space group Pm, lies 11 meV per atom below the crystal."]}, "run_times": {"this_property": ["Our DFT code, r²SCAN single point with density of states, 2 runs (15 atoms, 147 k-points, 980-point k-mesh for the density of states): 13 to 14 s each on 16 vCPUs (AMD EPYC).", "Of these, the runs added for the analysis of the shells (methods run: r²SCAN) used 3.5 vCPU-minutes.", "Of these, the runs added for the analysis of the band edges (methods run: r²SCAN) used 3.7 vCPU-minutes.", "A calculation may also rest on runs that weren't added for it."]}}